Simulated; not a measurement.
{"formula": "MgAuGa3", "space_group": "P2_1/m", "property": "electric field gradients and quadrupole couplings", "method": {"name": "r²SCAN", "program": "dft", "known_error": "These runs use's own PAW data, which differ from the ground state's."}, "notes": ["The gradients are for atoms at rest. Vzz is the tensor's principal value of largest size. A coupling is the size of eQVzz/h, for the isotope's tabulated quadrupole moment Q (Stone, IAEA, INDC(NDS)-0833, 2021). A site's number counts its element's sites in the structure's order.", "Spin–orbit coupling is left out, which can move the gradients at and beside Au. In our tests it moved some heavy elements' by next to nothing, and Bi's in Bi₂Se₃ by over half."], "caution": "Some of these results are doubtful; see the notes after them.", "structure": {"cell": {"a": 5.46, "b": 5.296, "c": 6.275, "beta": 97.68}, "sites": [["Mg", "2e", 0.1309, 0.25, 0.3905], ["Au", "2e", 0.6664, 0.25, 0.5441], ["Ga", "2e", 0.9512, 0.25, 0.9071], ["Ga", "4f", 0.3693, 0.0049, 0.8193]], "relaxed_in": "r²SCAN", "starting_structure": "a calculated one from the Alexandria database"}, "values": {"sites": {"Mg": {"Vzz_1e21_V_per_m2": 1.23, "asymmetry": 0.06, "isotope": "25Mg", "quadrupole_coupling_size_MHz": 5.94, "highest_NQR_line_MHz": 1.78}, "Au": {"Vzz_1e21_V_per_m2": -12.7, "asymmetry": 0.22, "Vzz_axis": "at 21° to its shortest bond (to Ga)", "isotope": "197Au", "quadrupole_coupling_size_MHz": 169, "highest_NQR_line_MHz": 85.0}, "Ga1": {"Vzz_1e21_V_per_m2": -5.25, "asymmetry": 0.33, "isotope": "69Ga", "quadrupole_coupling_size_MHz": 21.7, "highest_NQR_line_MHz": 11.1}, "Ga2": {"Vzz_1e21_V_per_m2": 6.22, "asymmetry": 0.86, "isotope": "69Ga", "quadrupole_coupling_size_MHz": 25.7, "highest_NQR_line_MHz": 14.4}}}, "ground_state": {"method": "r²SCAN", "program": "dft", "energy_above_hull_meV_per_atom": 56, "magnetic_order": "none"}, "notes_on_the_results": {"notes": ["By Löwdin's projections in the DFT code, Au's d orbitals hold 9.63 electrons, and dxy + dx²−y² − (dxz + dyz)/2 − dz² is +0.07, with z along the axis of Vzz. These counts move charge from anions to cations, so they compare only between sites with like neighbours, and to about 0.03 electron. A positive imbalance makes Vzz more positive, but uneven p orbitals, which aren't counted, often outweigh it.", "The gradient at Au is less sure than the known error says. Those of linear gold(I) were 11 to 38% too small, and those of square-planar gold(III) up to 1.9 mm/s off, most of all where the measured one is near zero.", "At Mg, Ga1 and Ga2, a coarser mesh of k-points may change the gradient by up to a quarter, or by 0.04 × 10²¹ V/m² where it is small.", "Where the asymmetry is near 1, Vzz's sign and axis say little."]}, "run_times": {"this_property": ["r²SCAN single point with electric field gradients (10 atoms, 2,200 k-points): 2.0 min on 16 vCPUs (Intel Xeon).", "r²SCAN single point with electric field gradients on a coarser k-mesh as a check (10 atoms, 1,008 k-points): 2.2 min on 4 vCPUs (Intel Xeon).", "r²SCAN single point (10 atoms, 504 k-points): 16 s on 16 vCPUs (AMD EPYC).", "Together these used 45 vCPU-minutes."]}}